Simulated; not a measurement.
{"formula": "CeCm3(PO4)4", "space_group": "Cm", "property": "Bader charges", "method": {"name": "r²SCAN+U (U = 1 eV on Ce), with Bader's analysis of the density", "program": "our DFT code", "known_error": "In our tests on over 100 crystals, our DFT code's and VASP's mean charges of an element differed by 0.01 e in the median, and by about 0.3 e at most, in perchlorates, where our DFT code's match a calculation with all the electrons."}, "notes": ["A Bader charge is not an oxidation state: in a salt it's usually smaller, and in an alloy it also counts how the atoms share the space.", "Our own script averages the atoms' charges, and gives any maximum of the density on a bond between two like atoms of a non-metal or metalloid to those atoms.", "The values leave out spin–orbit coupling.", "The remaining notes are on the crystal's structure and ground state.", "Nearly all the compounds of Cm from which the hull is built are copies of like elements' compounds, so a missing competing phase is likelier than usual.", "In our tests on UO₂, CeO₂ and CeF₃, the gap in r²SCAN+U was about 1 to 3 eV too narrow (against the measured gaps in Chen and Kaltsoyannis, J. Phys. Chem. C 126, 11426, 2022; Lukens et al., Chemical Science, 2023; and Itoh et al., Journal of Luminescence, 2009).", "r²SCAN+U can choose the wrong magnetic order, or give one to a crystal that really has none."], "caution": "The crystal's structure or ground state is in some doubt; see the notes after the results.", "structure": {"cell": {"a": 9.445, "b": 7.1, "c": 9.444, "beta": 97.49}, "sites": [["Ce", "2a", -0.0004, 0, 0.0002], ["Cm", "2a", 0.1243, 0, 0.6246], ["Cm", "2a", 0.4995, 0, 0.5005], ["Cm", "2a", 0.6248, 0, 0.1261], ["P", "2a", 0.2513, 0, 0.2517], ["P", "2a", 0.3755, 0, 0.8739], ["P", "2a", 0.7478, 0, 0.749], ["P", "2a", 0.8736, 0, 0.3768], ["O", "2a", 0.2135, 0, 0.8825], ["O", "2a", 0.2416, 0, 0.4137], ["O", "2a", 0.3843, 0, 0.7119], ["O", "2a", 0.4134, 0, 0.2423], ["O", "2a", 0.7115, 0, 0.3857], ["O", "2a", 0.7378, 0, 0.9109], ["O", "2a", 0.8823, 0, 0.2147], ["O", "2a", 0.9095, 0, 0.7387], ["O", "4b", 0.1714, 0.3284, 0.6728], ["O", "4b", 0.1756, 0.172, 0.1759], ["O", "4b", 0.4506, 0.3288, 0.4527], ["O", "4b", 0.4518, 0.1704, 0.9513]], "relaxed_in": "r²SCAN+U (U = 1 eV on Ce)", "starting_structure": "a guess, made by putting other elements into another crystal's structure, with its cell estimated from like compounds, by learned potentials and a fit to DFT's volumes"}, "values": {"mean_charges_e": {"Ce": 2.28, "Cm": 2.26, "P": 3.88, "O": -1.54}, "mean_basin_volumes_Å3": {"Ce": 16.8, "Cm": 16.4, "P": 2.8, "O": 14.8}}, "ground_state": {"method": "r²SCAN+U", "program": "our DFT code", "energy_above_hull_meV_per_atom": 17, "magnetic_order": "ferrimagnetic", "kind_of_order_is_decided_in_this_method": false}, "notes_on_the_results": {"notes": ["The remaining notes are on the crystal's structure and ground state.", "The magnetic order is undecided, since the lowest states are too close to rank with confidence."]}, "run_times": {"this_property": ["Our DFT code, r²SCAN+U single point with Bader charges (24 atoms, 128 k-points, spin-polarised): 1.7 min on 16 vCPUs (Intel Xeon)."]}}